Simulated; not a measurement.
{"material": "amorphous Hf₀.₆Ti₀.₄O₂ on Si", "family": "amorphous insulators on silicon, germanium and other cubic channels", "design": {"channel": "Si", "host": "Hf", "guest": "Ti", "share": 0.4, "nitrogen": 0}, "what": "one periodic stack of amorphous Hf₀.₆Ti₀.₄O₂ and Si(001), with two interfaces", "formula": "Hf22Ti15O90Si88", "method": "A stack is periodic, with two abrupt interfaces on Si(001), and has no native oxide, interlayer, hydrogen or fixed charge. The insulator has just enough extra anions to take the electrons of the faces' cut bonds. The insulator was melted and quenched between the faces by the learned potential PET-MAD, with every mass set to 25 u, under restraints that keep the channel whole, its back bonds free of anions, the anions apart and the film unpolarised. Then r²SCAN relaxed it for up to about eight steps at one k-point, with the channel's inner planes held, and lined up the two sides by the potentials at their atoms. The insulator's edges are medians over 6 cells of the glass alone, which PET-MAD quenched and r²SCAN relaxed. They are from PBE0 with 1/ε∞ of exact exchange, in one snapshot of PET-MAD's zero-point and 300 K vibrations. The channel's edges are HSE06's at r²SCAN's lattice, with the valence edge raised as spin–orbit coupling raises r²SCAN's. The code is our DFT code, but for the channel's lattice and spin–orbit shift and the glass's ε∞, which are VASP's.", "check_against_measurements": {"summary": "This method failed its check, against internal photoemission from one group on 12 channels and photoemission from seven groups on silicon. Between channels, a change in the insulator's conduction edge over the channel's valence edge was 0.68 eV off (root mean square), where 0.5 was allowed and predicting no change gives 0.70. A change of insulator was 0.69 eV off for electrons, against 0.64, and 0.87 for holes, against 0.92. Without silica, both were about twice as far off as predicting no change. Against internal photoemission, the conduction edges of insulators other than silica lay 0.5 eV too low on silicon, on average, and 0.5 eV too high on germanium. Barriers for holes were 0.7 eV too high on average, and Al₂O₃'s and HfO₂'s on silicon 0.9 to 2.3 eV too high. Nine of the alloy channels weren't compared, SiGe among them. The channel's gap, which the barrier for electrons subtracts, is unchecked, as are the density, the permittivity and the bonds.", "properties": {}}, "caveats": ["The potential feels no long-range field, and it sets where the ions near the interface end up, and so the interface's dipole. Melting eight pairs again in r²SCAN moved their mean barriers by up to 0.7 eV, and the standard errors leave that out.", "A stack has a gap if r²SCAN gives it over 0.3 eV at its one k-point. The others are averaged in, and the mean is unsound if they are the majority.", "By our own rule, a cell is partly crystallised if its cations' strongest Bragg peak is over half a perfect crystal's. Glassy ones have 0.15 to 0.4 of it, and some lie between.", "The hybrid's gaps of these glasses can miss those of real films by about 2 eV either way. Silica's is 9.9 eV against a measured 8.9 (Afanas'ev and Stesmans, 2000)."], "against_photoemission": "This very pair wasn't compared. In the check's HfO₂ on Si, the insulator's conduction edge over the channel's valence edge is 0.65 eV below the median of 3 series of measurements (whose values span 0.1 eV), and the barrier for holes is 1.12 eV above the median of 6 series of measurements (whose values span 0.6 eV). In the check's Hf₀.₇Si₀.₃O₂ on Si, the insulator's conduction edge over the channel's valence edge is 0.37 eV below the median of 2 series of measurements (whose values span 0.5 eV), and the barrier for holes is 1.20 eV above the median of 2 series of measurements (whose values span 0.6 eV). In the check's Hf₀.₉Si₀.₁O₂ on Si, the insulator's conduction edge over the channel's valence edge is 0.25 eV below one group's measured value, and the barrier for holes is 0.63 eV above one group's measured value. This design may miss by another amount.", "this_stack": {"electron_barrier_ev": 0.784, "hole_barrier_ev": 3.431, "r2scan_gap_at_one_k_point_ev": 0.565}, "mean_of_all_stacks": {"electron_barrier_ev": 0.725, "hole_barrier_ev": 3.49, "percent_with_a_gap": 60.0}, "partly_crystallised": false, "strongest_bragg_peak_of_the_cations": 0.281, "mean_atom_of_the_channel_faces": {"bonds_to_insulator_anions": 2.0, "bonds_to_insulator_cations": 0.0, "bonds_along_the_face": 0.0, "share_with_under_four_bonds": 0.0}, "largest_force_left_ev_angstrom": 0.106, "quench_ps": 13.8, "structure_from_learned_potential": {"lattice_angstrom": [[10.88, 0.0, 0.0], [0.0, 10.88, 0.0], [0.0, 0.0, 29.795]], "sites_fractional": [["Si", 0.0237, 0.0193, 0.4563], ["Si", 0.2285, 0.2294, 0.4588], ["Si", 0.0157, 0.5199, 0.4601], ["Si", 0.2191, 0.7296, 0.4541], ["Si", 0.5116, 0.0251, 0.4578], ["Si", 0.7227, 0.232, 0.4561], ["Si", 0.5033, 0.5258, 0.4562], ["Si", 0.7207, 0.7212, 0.4573], ["Si", 0.123, 0.3764, 0.414], ["Si", 0.3692, 0.1258, 0.4114], ["Si", 0.1194, 0.8751, 0.409], ["Si", 0.3673, 0.6287, 0.4091], ["Si", 0.6168, 0.3788, 0.4126], ["Si", 0.8721, 0.1244, 0.4132], ["Si", 0.6204, 0.8753, 0.4142], ["Si", 0.871, 0.6215, 0.4127], ["Si", 0.9975, 0.2515, 0.367], ["Si", 0.2501, 0.9975, 0.365], ["Si", 0.9936, 0.7479, 0.3654], ["Si", 0.2476, 0.4962, 0.3655], ["Si", 0.4973, 0.2501, 0.3659], ["Si", 0.7487, 0.9976, 0.3669], ["Si", 0.4974, 0.7533, 0.3657], ["Si", 0.7487, 0.4967, 0.3661], ["Si", 0.125, 0.125, 0.3195], ["Si", 0.375, 0.375, 0.3195], ["Si", 0.125, 0.625, 0.3195], ["Si", 0.375, 0.875, 0.3195], ["Si", 0.625, 0.125, 0.3195], ["Si", 0.875, 0.375, 0.3195], ["Si", 0.625, 0.625, 0.3195], ["Si", 0.875, 0.875, 0.3195], ["Si", 0.0, 0.0, 0.2739], ["Si", 0.25, 0.25, 0.2739], ["Si", 0.0, 0.5, 0.2739], ["Si", 0.25, 0.75, 0.2739], ["Si", 0.5, 0.0, 0.2739], ["Si", 0.75, 0.25, 0.2739], ["Si", 0.5, 0.5, 0.2739], ["Si", 0.75, 0.75, 0.2739], ["Si", 0.125, 0.375, 0.2282], ["Si", 0.375, 0.125, 0.2282], ["Si", 0.125, 0.875, 0.2282], ["Si", 0.375, 0.625, 0.2282], ["Si", 0.625, 0.375, 0.2282], ["Si", 0.875, 0.125, 0.2282], ["Si", 0.625, 0.875, 0.2282], ["Si", 0.875, 0.625, 0.2282], ["Si", 0.0, 0.25, 0.1826], ["Si", 0.25, 0.0, 0.1826], ["Si", 0.0, 0.75, 0.1826], ["Si", 0.25, 0.5, 0.1826], ["Si", 0.5, 0.25, 0.1826], ["Si", 0.75, 0.0, 0.1826], ["Si", 0.5, 0.75, 0.1826], ["Si", 0.75, 0.5, 0.1826], ["Si", 0.125, 0.125, 0.1369], ["Si", 0.375, 0.375, 0.1369], ["Si", 0.125, 0.625, 0.1369], ["Si", 0.375, 0.875, 0.1369], ["Si", 0.625, 0.125, 0.1369], ["Si", 0.875, 0.375, 0.1369], ["Si", 0.625, 0.625, 0.1369], ["Si", 0.875, 0.875, 0.1369], ["Si", 0.0019, 0.9998, 0.0917], ["Si", 0.2523, 0.2478, 0.0898], ["Si", 0.0024, 0.4966, 0.0908], ["Si", 0.2523, 0.7462, 0.0898], ["Si", 0.499, 0.002, 0.0902], ["Si", 0.7492, 0.2511, 0.0881], ["Si", 0.503, 0.4938, 0.0881], ["Si", 0.747, 0.7514, 0.095], ["Si", 0.1218, 0.368, 0.0437], ["Si", 0.3792, 0.1251, 0.0416], ["Si", 0.128, 0.8754, 0.0458], ["Si", 0.373, 0.6182, 0.0425], ["Si", 0.628, 0.3696, 0.0367], ["Si", 0.8779, 0.1226, 0.0451], ["Si", 0.6256, 0.8709, 0.0484], ["Si", 0.8701, 0.6271, 0.0515], ["Si", 0.0241, 0.2169, 0.9971], ["Si", 0.2364, 0.0115, 0.9981], ["Si", 0.9683, 0.7745, 0.0082], ["Si", 0.261, 0.4726, 0.9971], ["Si", 0.4739, 0.2674, 0.9885], ["Si", 0.7664, 0.9777, 0.0034], ["Si", 0.5268, 0.7256, 0.0025], ["Si", 0.7426, 0.5284, 0.9994], ["O", 0.2762, 0.6712, 0.6335], ["O", 0.8202, 0.3769, 0.6635], ["O", 0.8067, 0.4239, 0.8401], ["O", 0.5424, 0.0471, 0.6016], ["O", 0.7148, 0.2879, 0.9234], ["O", 0.3683, 0.3979, 0.8511], ["Ti", 0.9812, 0.4605, 0.8225], ["O", 0.4882, 0.2229, 0.936], ["O", 0.6723, 0.6433, 0.8249], ["Hf", 0.3157, 0.4633, 0.7858], ["Hf", 0.3493, 0.1138, 0.7475], ["O", 0.6874, 0.8677, 0.6663], ["Hf", 0.4972, 0.5906, 0.8523], ["O", 0.7817, 0.7708, 0.5031], ["O", 0.0367, 0.2914, 0.8131], ["O", 0.5205, 0.4963, 0.7912], ["Ti", 0.3714, 0.8749, 0.5397], ["O", 0.2664, 0.863, 0.8611], ["O", 0.381, 0.3037, 0.7535], ["O", 0.5357, 0.7717, 0.8701], ["Hf", 0.892, 0.5319, 0.6915], ["O", 0.0148, 0.4411, 0.8869], ["O", 0.9821, 0.2511, 0.9469], ["Hf", 0.1751, 0.9713, 0.8113], ["O", 0.5571, 0.7615, 0.7331], ["O", 0.8994, 0.8359, 0.5917], ["O", 0.3731, 0.0297, 0.6855], ["O", 0.2869, 0.959, 0.9512], ["O", 0.3497, 0.6547, 0.8037], ["Ti", 0.8503, 0.8622, 0.6496], ["O", 0.763, 0.267, 0.5073], ["O", 0.0022, 0.9595, 0.7769], ["O", 0.4237, 0.4793, 0.4982], ["O", 0.9362, 0.6111, 0.8097], ["O", 0.3286, 0.9309, 0.77], ["Hf", 0.6252, 0.1391, 0.554], ["O", 0.4473, 0.5117, 0.5859], ["O", 0.8215, 0.6996, 0.8981], ["O", 0.9123, 0.4299, 0.7538], ["O", 0.5719, 0.2093, 0.843], ["O", 0.4681, 0.9959, 0.5096], ["Ti", 0.2188, 0.4514, 0.8892], ["O", 0.2444, 0.3758, 0.5883], ["Hf", 0.3856, 0.7628, 0.7511], ["Hf", 0.519, 0.4106, 0.7207], ["O", 0.8829, 0.0351, 0.6516], ["O", 0.75, 0.0111, 0.5421], ["O", 0.1311, 0.781, 0.7991], ["Hf", 0.2736, 0.8793, 0.6508], ["O", 0.274, 0.9168, 0.5849], ["Ti", 0.2079, 0.7013, 0.8488], ["O", 0.745, 0.4876, 0.5744], ["Hf", 0.8587, 0.3686, 0.552], ["O", 0.8333, 0.8295, 0.8153], ["Hf", 0.6617, 0.1182, 0.9032], ["Hf", 0.0571, 0.2938, 0.7421], ["O", 0.1676, 0.5133, 0.8293], ["Hf", 0.8735, 0.0109, 0.8305], ["O", 0.17, 0.4461, 0.743], ["Ti", 0.8076, 0.2053, 0.6585], ["O", 0.698, 0.0389, 0.9609], ["O", 0.579, 0.6091, 0.6446], ["Hf", 0.0213, 0.2275, 0.8825], ["O", 0.4768, 0.7917, 0.9585], ["Hf", 0.0072, 0.0265, 0.708], ["O", 0.2465, 0.7652, 0.7084], ["Ti", 0.9567, 0.6148, 0.9171], ["O", 0.8025, 0.6618, 0.7424], ["Hf", 0.3932, 0.209, 0.8712], ["Ti", 0.7179, 0.7808, 0.8598], ["Ti", 0.6378, 0.1807, 0.7854], ["O", 0.6677, 0.5215, 0.714], ["Hf", 0.599, 0.424, 0.608], ["O", 0.1241, 0.1248, 0.4704], ["O", 0.5131, 0.2979, 0.5605], ["O", 0.2827, 0.8027, 0.4954], ["O", 0.7301, 0.2434, 0.5959], ["O", 0.9845, 0.2969, 0.5927], ["O", 0.614, 0.6211, 0.4703], ["O", 0.8714, 0.8763, 0.9874], ["O", 0.2907, 0.2753, 0.5049], ["O", 0.1312, 0.9784, 0.6662], ["O", 0.2128, 0.2751, 0.8932], ["Hf", 0.7326, 0.5142, 0.7816], ["O", 0.9286, 0.857, 0.7059], ["O", 0.5887, 0.4932, 0.8966], ["O", 0.6586, 0.3291, 0.759], ["O", 0.8204, 0.5036, 0.9514], ["O", 0.1966, 0.4975, 0.9483], ["O", 0.3708, 0.3759, 0.9847], ["O", 0.9797, 0.9501, 0.5014], ["O", 0.0097, 0.683, 0.9676], ["O", 0.4562, 0.8294, 0.6491], ["O", 0.7222, 0.9557, 0.8706], ["O", 0.6718, 0.1393, 0.6785], ["Ti", 0.4399, 0.6716, 0.6137], ["O", 0.0596, 0.5017, 0.6528], ["Hf", 0.1941, 0.588, 0.6921], ["O", 0.0366, 0.6417, 0.7198], ["Ti", 0.3692, 0.3807, 0.5457], ["O", 0.8481, 0.1537, 0.8744], ["O", 0.4657, 0.7548, 0.5614], ["O", 0.9245, 0.1954, 0.7113], ["O", 0.7807, 0.1001, 0.7854], ["O", 0.5317, 0.0903, 0.7527], ["Ti", 0.1133, 0.3523, 0.6255], ["Hf", 0.4061, 0.8815, 0.9076], ["Hf", 0.5508, 0.9999, 0.6638], ["O", 0.0769, 0.6864, 0.8844], ["O", 0.6117, 0.1345, 0.4734], ["O", 0.1524, 0.122, 0.7505], ["O", 0.1318, 0.115, 0.9875], ["O", 0.0569, 0.0531, 0.8562], ["O", 0.3247, 0.6126, 0.8859], ["O", 0.5235, 0.3443, 0.6615], ["Hf", 0.9575, 0.7613, 0.7668], ["O", 0.4812, 0.0364, 0.8898], ["O", 0.1371, 0.2756, 0.6775], ["O", 0.372, 0.5506, 0.7221], ["O", 0.8194, 0.6767, 0.6581], ["Ti", 0.7381, 0.4293, 0.9002], ["Ti", 0.8562, 0.8893, 0.5366], ["Ti", 0.6654, 0.6928, 0.6917], ["O", 0.3083, 0.1197, 0.8212], ["O", 0.9568, 0.4573, 0.5045], ["O", 0.6332, 0.6267, 0.9873], ["O", 0.1184, 0.6275, 0.4724]]}, "structure_after_r2scan": {"lattice_angstrom": [[10.88, 0.0, 0.0], [0.0, 10.88, 0.0], [0.0, 0.0, 29.795]], "sites_fractional": [["Si", 0.0276, 0.0225, 0.4556], ["Si", 0.2328, 0.2302, 0.4583], ["Si", 0.0197, 0.5202, 0.4598], ["Si", 0.2206, 0.73, 0.4538], ["Si", 0.5159, 0.0266, 0.4568], ["Si", 0.7273, 0.2338, 0.4552], ["Si", 0.5079, 0.5283, 0.4554], ["Si", 0.724, 0.7226, 0.4571], ["Si", 0.1263, 0.3771, 0.4141], ["Si", 0.3721, 0.1262, 0.4111], ["Si", 0.121, 0.8759, 0.4092], ["Si", 0.3697, 0.6302, 0.4093], ["Si", 0.6194, 0.3799, 0.4126], ["Si", 0.8752, 0.1258, 0.4129], ["Si", 0.6239, 0.876, 0.4142], ["Si", 0.8733, 0.6218, 0.4131], ["Si", 0.0001, 0.2531, 0.3666], ["Si", 0.2511, 0.9981, 0.3648], ["Si", 0.9948, 0.7484, 0.3654], ["Si", 0.2493, 0.4977, 0.3653], ["Si", 0.4991, 0.2512, 0.3656], ["Si", 0.7506, 0.9988, 0.3665], ["Si", 0.4991, 0.7545, 0.3655], ["Si", 0.7504, 0.4982, 0.3658], ["Si", 0.125, 0.125, 0.3195], ["Si", 0.375, 0.375, 0.3195], ["Si", 0.125, 0.625, 0.3195], ["Si", 0.375, 0.875, 0.3195], ["Si", 0.625, 0.125, 0.3195], ["Si", 0.875, 0.375, 0.3195], ["Si", 0.625, 0.625, 0.3195], ["Si", 0.875, 0.875, 0.3195], ["Si", 0.0, 0.0, 0.2739], ["Si", 0.25, 0.25, 0.2739], ["Si", 0.0, 0.5, 0.2739], ["Si", 0.25, 0.75, 0.2739], ["Si", 0.5, 0.0, 0.2739], ["Si", 0.75, 0.25, 0.2739], ["Si", 0.5, 0.5, 0.2739], ["Si", 0.75, 0.75, 0.2739], ["Si", 0.125, 0.375, 0.2282], ["Si", 0.375, 0.125, 0.2282], ["Si", 0.125, 0.875, 0.2282], ["Si", 0.375, 0.625, 0.2282], ["Si", 0.625, 0.375, 0.2282], ["Si", 0.875, 0.125, 0.2282], ["Si", 0.625, 0.875, 0.2282], ["Si", 0.875, 0.625, 0.2282], ["Si", 0.0, 0.25, 0.1826], ["Si", 0.25, 0.0, 0.1826], ["Si", 0.0, 0.75, 0.1826], ["Si", 0.25, 0.5, 0.1826], ["Si", 0.5, 0.25, 0.1826], ["Si", 0.75, 0.0, 0.1826], ["Si", 0.5, 0.75, 0.1826], ["Si", 0.75, 0.5, 0.1826], ["Si", 0.125, 0.125, 0.1369], ["Si", 0.375, 0.375, 0.1369], ["Si", 0.125, 0.625, 0.1369], ["Si", 0.375, 0.875, 0.1369], ["Si", 0.625, 0.125, 0.1369], ["Si", 0.875, 0.375, 0.1369], ["Si", 0.625, 0.625, 0.1369], ["Si", 0.875, 0.875, 0.1369], ["Si", 0.0028, 0.9997, 0.0917], ["Si", 0.2527, 0.2484, 0.09], ["Si", 0.0027, 0.4968, 0.0912], ["Si", 0.2524, 0.7469, 0.0901], ["Si", 0.4993, 0.0023, 0.0905], ["Si", 0.7499, 0.2513, 0.0884], ["Si", 0.5031, 0.495, 0.0881], ["Si", 0.747, 0.7517, 0.0949], ["Si", 0.1234, 0.3708, 0.0435], ["Si", 0.3807, 0.1265, 0.0417], ["Si", 0.1302, 0.8764, 0.0455], ["Si", 0.3745, 0.6219, 0.0426], ["Si", 0.6305, 0.3721, 0.0368], ["Si", 0.8795, 0.1244, 0.0453], ["Si", 0.6263, 0.8732, 0.0484], ["Si", 0.8719, 0.6277, 0.0516], ["Si", 0.0274, 0.2188, 0.9982], ["Si", 0.2384, 0.0143, 0.9986], ["Si", 0.9693, 0.7765, 0.0091], ["Si", 0.2652, 0.4757, 0.9981], ["Si", 0.4759, 0.2702, 0.9904], ["Si", 0.769, 0.9788, 0.0043], ["Si", 0.5283, 0.7287, 0.0028], ["Si", 0.7431, 0.5331, 0.9996], ["O", 0.285, 0.6776, 0.6327], ["O", 0.8238, 0.3848, 0.6632], ["O", 0.8142, 0.4321, 0.8399], ["O", 0.5491, 0.0558, 0.6003], ["O", 0.7185, 0.2934, 0.9244], ["O", 0.3758, 0.4067, 0.8514], ["Ti", 0.9881, 0.4676, 0.8233], ["O", 0.4923, 0.2269, 0.9374], ["O", 0.6818, 0.6521, 0.8245], ["Hf", 0.3236, 0.4714, 0.786], ["Hf", 0.358, 0.1219, 0.7468], ["O", 0.6983, 0.8754, 0.6643], ["Hf", 0.5059, 0.6005, 0.8519], ["O", 0.7866, 0.7724, 0.5032], ["O", 0.0442, 0.3021, 0.8129], ["O", 0.5271, 0.5074, 0.7912], ["Ti", 0.3735, 0.8782, 0.5382], ["O", 0.2721, 0.8714, 0.861], ["O", 0.3886, 0.3127, 0.7535], ["O", 0.5448, 0.7809, 0.87], ["Hf", 0.9017, 0.5397, 0.6899], ["O", 0.0192, 0.4477, 0.8875], ["O", 0.9868, 0.2577, 0.9478], ["Hf", 0.1829, 0.9812, 0.8111], ["O", 0.5653, 0.7713, 0.7313], ["O", 0.9124, 0.841, 0.5912], ["O", 0.3866, 0.0379, 0.6854], ["O", 0.2916, 0.9649, 0.9512], ["O", 0.3554, 0.6639, 0.803], ["Ti", 0.8612, 0.8697, 0.6481], ["O", 0.7687, 0.2688, 0.5069], ["O", 0.0094, 0.9688, 0.7763], ["O", 0.4282, 0.4833, 0.4981], ["O", 0.9416, 0.6168, 0.8078], ["O", 0.3356, 0.9393, 0.7693], ["Hf", 0.6325, 0.1439, 0.5517], ["O", 0.4531, 0.5163, 0.5856], ["O", 0.8287, 0.7076, 0.8978], ["O", 0.9201, 0.4385, 0.7519], ["O", 0.5797, 0.2211, 0.8449], ["O", 0.4709, 0.9969, 0.5087], ["Ti", 0.229, 0.4613, 0.8896], ["O", 0.2495, 0.3804, 0.5885], ["Hf", 0.3947, 0.7715, 0.7505], ["Hf", 0.5268, 0.4201, 0.7206], ["O", 0.8943, 0.0424, 0.6507], ["O", 0.7554, 0.0126, 0.5434], ["O", 0.1365, 0.7896, 0.7989], ["Hf", 0.2853, 0.8876, 0.65], ["O", 0.2823, 0.9248, 0.5847], ["Ti", 0.2128, 0.71, 0.8484], ["O", 0.7528, 0.4893, 0.5738], ["Hf", 0.8655, 0.3693, 0.5518], ["O", 0.8425, 0.8384, 0.8151], ["Hf", 0.6669, 0.1228, 0.9043], ["Hf", 0.0653, 0.3027, 0.7418], ["O", 0.1739, 0.5207, 0.8299], ["Hf", 0.8815, 0.0207, 0.8305], ["O", 0.1779, 0.4556, 0.7431], ["Ti", 0.8173, 0.2136, 0.6563], ["O", 0.7022, 0.0416, 0.9613], ["O", 0.5869, 0.6152, 0.6434], ["Hf", 0.0276, 0.2357, 0.884], ["O", 0.479, 0.7959, 0.9586], ["Hf", 0.0154, 0.0354, 0.7075], ["O", 0.2574, 0.7717, 0.7078], ["Ti", 0.9612, 0.6199, 0.9177], ["O", 0.8111, 0.6716, 0.7412], ["Hf", 0.4003, 0.2164, 0.8721], ["Ti", 0.7267, 0.79, 0.8595], ["Ti", 0.6459, 0.194, 0.7874], ["O", 0.6744, 0.5322, 0.714], ["Hf", 0.6056, 0.4273, 0.6066], ["O", 0.1282, 0.1264, 0.4712], ["O", 0.5192, 0.3027, 0.5598], ["O", 0.281, 0.8031, 0.4963], ["O", 0.7366, 0.2476, 0.5949], ["O", 0.9852, 0.2979, 0.5964], ["O", 0.6171, 0.6233, 0.4713], ["O", 0.8722, 0.8763, 0.9875], ["O", 0.2961, 0.2771, 0.5047], ["O", 0.1446, 0.986, 0.6685], ["O", 0.2201, 0.2842, 0.8933], ["Hf", 0.7437, 0.5253, 0.7809], ["O", 0.9375, 0.8652, 0.7051], ["O", 0.5944, 0.5, 0.8957], ["O", 0.6663, 0.3409, 0.7599], ["O", 0.8213, 0.51, 0.951], ["O", 0.2043, 0.5047, 0.9484], ["O", 0.3735, 0.3786, 0.9849], ["O", 0.9835, 0.9542, 0.5013], ["O", 0.0137, 0.6861, 0.968], ["O", 0.466, 0.8361, 0.6482], ["O", 0.7322, 0.9642, 0.8707], ["O", 0.6829, 0.145, 0.6776], ["Ti", 0.4472, 0.6762, 0.6117], ["O", 0.0679, 0.5059, 0.6526], ["Hf", 0.2029, 0.595, 0.6913], ["O", 0.0458, 0.6509, 0.7185], ["Ti", 0.3747, 0.3839, 0.5444], ["O", 0.8552, 0.1633, 0.8746], ["O", 0.4718, 0.7603, 0.5601], ["O", 0.9354, 0.2055, 0.7099], ["O", 0.7883, 0.1108, 0.786], ["O", 0.5389, 0.1035, 0.756], ["Ti", 0.1205, 0.3551, 0.6255], ["Hf", 0.4108, 0.8879, 0.9081], ["Hf", 0.5615, 0.0063, 0.6614], ["O", 0.0834, 0.6902, 0.8844], ["O", 0.6161, 0.1364, 0.4734], ["O", 0.161, 0.1318, 0.7512], ["O", 0.1324, 0.1157, 0.9869], ["O", 0.0645, 0.0631, 0.8559], ["O", 0.3322, 0.6226, 0.8854], ["O", 0.5333, 0.3533, 0.6616], ["Hf", 0.9644, 0.7703, 0.7658], ["O", 0.488, 0.042, 0.89], ["O", 0.1522, 0.2838, 0.6781], ["O", 0.3806, 0.5578, 0.7219], ["O", 0.8275, 0.6835, 0.6571], ["Ti", 0.7426, 0.4332, 0.9], ["Ti", 0.862, 0.8912, 0.536], ["Ti", 0.6728, 0.7005, 0.6897], ["O", 0.3162, 0.1271, 0.8218], ["O", 0.9644, 0.4575, 0.5053], ["O", 0.6344, 0.6306, 0.9865], ["O", 0.1216, 0.6276, 0.4729]]}, "definitions": "The barrier for holes is the channel's valence edge less the insulator's, and that for electrons is the insulator's conduction edge less the channel's. By our own rule, the glass's valence edge passes over one filled level for every 20 anions, which in oxides usually puts it 0.2 to 0.7 eV under the highest, and with nitrogen can put it further. Its conduction edge passes over up to as many empty levels that are spread over fewer than ten atoms.", "run_times": ["r²SCAN and HSE06 on the channel's crystal in our DFT code (8 atoms): 26 s on 16 vCPUs (Intel Xeon).", "melt, quench and vibrations of the glass with PET-MAD, 6 runs (105 atoms): 1,919 to 3,175 s each on 4 vCPUs (AMD EPYC).", "r²SCAN relaxation of the glass in our DFT code, 6 runs (105 atoms): 136 to 359 s each on 16 vCPUs (AMD EPYC).", "levels of the glass in our DFT code, once with HSE06 and twice with dielectric-dependent PBE0, 6 runs (105 atoms): 445 to 846 s each on 16 vCPUs (AMD EPYC, Intel Xeon).", "melt and quench of the insulator on the channel with PET-MAD, 10 runs (215 atoms): 458 to 1,498 s each on 16 vCPUs (AMD EPYC, Intel Xeon).", "r²SCAN relaxation of the stack in our DFT code, 10 runs (215 atoms): 150 to 654 s each on 16 vCPUs (AMD EPYC, Intel Xeon)."]}